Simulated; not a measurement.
{"formula": "Bi12GeO20", "space_group": "I23", "property": "relaxed structure and ground state", "method": {"name": "optB86b-vdW", "program": "VASP 6.6.1", "in_general": "The crystal is relaxed with density functional theory in VASP, a plane-wave PAW code, using optB86b-vdW, a nonlocal van der Waals functional, with spin. DFT starts from a learned potential's guess (PET-MAD or PET-OMat) where that lies near the starting structure, and from the starting structure too where the guess goes far. A few collinear magnetic orders are tried wherever a moment survives, and the relaxation keeps the starting symmetry unless such an order lowers it. All this is at 0 K, for perfectly ordered crystals, without zero-point energy, spin–orbit coupling or a Hubbard U. VASP gives the energies, forces and stresses, and our own optimiser moves the atoms and the cell, with the stress corrected for the finite cutoff.", "caveats": ["Spin–orbit coupling, which is left out, may narrow this gap. In our tests on 266 insulators with bismuth, pooled over methods from PBE and r²SCAN to hybrids and G₀W₀, it took 0.45 eV off the gap in the median, and up to 1.7."]}, "structure": {"cell": {"a": 10.17}, "sites": [["Bi", "24f", 0.0147, 0.1757, 0.6807], ["Ge", "2a", 0, 0, 0], ["O", "8c", 0.1014, 0.1014, 0.1014], ["O", "8c", 0.304, 0.304, 0.304], ["O", "24f", 0.0118, 0.3673, 0.2451]], "relaxed_in": "optB86b-vdW", "starting_structure": "a measured one from the Crystallography Open Database", "before_relaxation": {"space_group": "I23", "cell": {"a": 10.145}, "sites": [["Bi", "24f", 0.0157, 0.1759, 0.6816], ["Ge", "2a", 0, 0, 0], ["O", "8c", 0.0977, 0.0977, 0.0977], ["O", "8c", 0.3019, 0.3019, 0.3019], ["O", "24f", 0.0145, 0.3655, 0.2477]]}}, "values": {"volume_Å3_per_atom": 15.94, "density_g_per_cm3": 9.16, "formation_energy_eV_per_atom": -1.398, "band_gap_eV": 2.39, "least_direct_gap_eV": 2.73, "magnetic_order": "none"}, "measured": ["Measured at an unlisted temperature: a = 10.145 Å (Abrahams et al., Journal of Chemical Physics 47, 4034, 1967; COD 1534137). The relaxed volume is 0.7% larger. In the measured cell, the relaxed fractional coordinates put every atom within 0.07 Å of its measured place. One Ge atom's 4 nearest O in the measured crystal lie at a mean of 1.72 Å, and in the relaxed one the same atoms lie at a mean of 1.79 Å. Either the calculation or the measurement may be at fault, since published coordinates are often much less sure than the cell."], "notes_on_the_results": {"notes": ["Relaxed Bi₁₂GeO₂₀: space group I23, 33 atoms in the primitive cell, 15.94 Å³ per atom, 9.16 g/cm³", "Neighbours: Bi has 5 O (3 at 2.11 to 2.24 and 2 at 2.59 to 2.62 Å) [1 more O at 3.06 Å]. Ge has 4 O at 1.79 Å [GeO₄ tetrahedron]. O1 has 1 Ge at 1.79 Å and 3 Bi at 2.62 Å. O2 has 3 Bi at 2.24 Å. O3 has 3 Bi (1 at 2.11, 1 at 2.24 and 1 at 2.59 Å, the nearest two 118° apart). The shortest Bi–Bi distance is 3.59 Å and Bi–Ge 3.71 Å.", "Formation energy: −1.398 eV per atom, from rhombohedral Bi (space group R-3m), Ge (space group Fd-3m) and O₂ molecules.", "Magnetism: no moments survive from a start with parallel spins.", "Band gap (optB86b-vdW): 2.39 eV, indirect, from Γ to H. The least direct gap is 2.73 eV, at a point near k = (0.6, 0, 0). Spin–orbit coupling, which is left out, may narrow this gap. In our tests on 266 insulators with bismuth, pooled over methods from PBE and r²SCAN to hybrids and G₀W₀, it took 0.45 eV off the gap in the median, and up to 1.7. Here k is in the reciprocal axes of the conventional cell."]}, "run_times": {"this_calculation": ["VASP, optB86b-vdW single point (33 atoms, 2×2×2 k-mesh, spin-polarised, light settings): 1.8 min on 32 vCPUs (Intel Xeon).", "The learned potential PET-OMat, finite-difference Hessian to precondition DFT's relaxation, 2 runs (33 atoms): 11 to 12 s each on 4 vCPUs (AMD EPYC).", "VASP, optB86b-vdW relaxation, 2 runs (33 atoms): 5.0 min (2×2×2 k-mesh, 4 steps) and 7.4 min (4×4×4 k-mesh, 3 steps) on 32 vCPUs (Intel Xeon).", "VASP, optB86b-vdW single point with band energies (33 atoms, 3×3×3 k-mesh, bands at 62 k-points): 13 min on 32 vCPUs (AMD EPYC).", "Together these used 15 vCPU-hours."]}}